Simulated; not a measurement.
{"property": "core-level binding energies and their shifts (XPS)", "surface": "bare Co(0001)", "species": "O2 (oxygen), after a reaction on the surface. It is split into 2 × O (bonded to the surface's Co). Within the adsorbate 1 O–O bond opened.", "structure_from": "r²SCAN+rVV10 in our DFT code relaxed it, after a search with a learned potential. That search was for the whole adsorbate and met this product on the way, so other products may lie lower, and the barrier to it wasn't calculated. In that functional it lies at -5.58 eV from the clean slab and the free adsorbate.", "series": ["Core levels of the products of the adsorption of light diatomic gases on bare Co(0001), changing the molecule", "Core levels of the products of the adsorption of oxidants on bare Co(0001), changing the oxidant", "Core levels of the products of the adsorption of O2 on the close-packed faces of bare metals, changing the metal", "Core levels of the products of the adsorption of O2 on the metals, nitrides and oxides that meet in selective deposition, changing the surface"], "slab": "The slab was cut from the bulk crystal, with 4 atomic layers. The lowest 2 are held at the bulk's places. Here its cell has 64 Co and 2 O in all, on 0.84 nm², which makes 1.19 of the added species per nm².", "definition": "A binding energy is the energy that takes one electron out of that atom's core shell, with the other electrons relaxed and the nuclei held, as in the main line of an X-ray photoelectron spectrum (XPS). It counts from the Fermi level. For a shift from a gas, the clean face's work function is added. A shift is this line less the other, so that a positive one is a higher binding energy. Its initial-state part is the change in the depth of the shell's Kohn–Sham level without a hole, and its final-state part is the rest, which is negative where the hole is better screened. Satellites, multiplets and vibrations are left out.", "method": "Plane-wave PAW DFT in VASP 6.6.1, in r²SCAN, RPBE and PBEsol, all on that one structure, with a cutoff of 450 eV, real-space projectors, Gaussian smearing of 0.15 eV, a shifted 3×3 mesh, and the Coulomb kernel cut off across the vacuum. The PAW files are Co and O. Each energy is the difference of two self-consistent total energies, with and without the hole (ΔSCF). The hole is spherical and has no spin, and the rest of the core is frozen. The runs are spin-polarised, with a free moment. The electron goes to the Fermi level. Our own classical correction, for a charge and its mirror image with the calculated dipole, takes out the repulsion of the hole's periodic images. Charges are Bader's, from critic2, and count the hole's own. They're only a rough guide to a shift, since a hole makes its atom's basin swell, and the border between two atoms of one element moves easily. So a species' gain of Bader electrons overstates what the hole draws from the slab, most of all where its atom is bonded to the surface. A bond here is a distance within about 0.4 Å of the sum of two covalent radii.", "scale": "The calculation gives only differences, so each functional is made to match one measured line of each element, which no shift depends on: O 1s at 539.9 eV in H2O gas (as given by Ozaki et al., 2016); Co 2p3/2 at 778.06 eV from the Fermi level in CoTe₂ (as given by Shelke et al., 2025).", "known_errors": "Our lab check was on faces of metals, clean and with atoms or small molecules. r²SCAN missed 19 measured shifts of the substrate's own top atoms by 0.07 eV on average, or 20% of their mean size (RPBE by 0.06 eV and PBEsol by 0.06 eV), and by 0.1 at most, and had the right sign in 15 of the 15 of 0.2 eV or more. It missed 34 binding energies by 0.20 eV on average, or 0.05% (RPBE by 0.26 eV and PBEsol by 0.27 eV), and by 0.7 at most. In a change of those from one species or surface to another it missed by 0.29 eV, or 23% of the changes' mean size. That met our own marks. The scale of Co is set in a metallic crystal, and carries over to other materials less well. On such scales r²SCAN's binding energies of gases were off from measurements by -0.1 to +0.1 eV for Sn, -1.2 to -0.3 eV for Ti, -1.1 to -0.3 eV for Cr, +0.3 to +0.4 eV for Fe and +0.2 to +0.9 eV for Co (at most 0.3%), and no other element was tested. A distance between such a line and another element's has that error too, and shifts between like compounds should be surer. On the molecules by which we chose the PAW files, r²SCAN's shifts differed on average from those of all-electron PySCF, whose whole core relaxes, by 0.03 eV for O (2%; 8 molecules; 0.05 eV in the final-state part alone) and 0.04 eV for Co (5%; 2 molecules; 0.17 eV in the final-state part alone). In tests on Al, Cu or Ru, a line moved by 0.02 eV on average and 0.07 at most with the holes twice as far apart, at the same coverage (6 holes, in PBEsol); by 0.01 eV on average and 0.02 at most with a finer k-mesh (6 holes, in PBEsol); by 0.04 eV on average and 0.14 at most with a cutoff of 600 eV and exact projectors (6 holes, in r²SCAN). At the top of a tall species the holes' distance moved one by 0.11 eV. No thicker slab of a metal was tested. No shift of a surface species from a free molecule was checked against measurements, and such a one also has the error of the face's vacuum level. The lines are for this coverage, and include the field of the species in the other cells. In three PBEsol tests outside metals, a quarter of the coverage moved a line by 0.14 to 0.37 eV, or 14 to 27% of the species' change to the vacuum level. A line also depends on its structure: bonds 0.02 Å shorter moved one molecule's Hf 4f by 0.22 eV.", "substrate": {"about": "Its own lines are of a hole in a supercell of 36 atoms of the bulk crystal, at the slab's calculated lattice. The scales' crystals have lattices of their own, so even a pure metal's line can differ a little from the one that sets its scale.", "binding_energy_eV": {"Co 2p3/2": {"r²SCAN": 778.42, "RPBE": 778.29, "PBEsol": 778.35}}, "clean_face's_work_function_eV": {"r²SCAN": 5.01, "RPBE": 4.78, "PBEsol": 5.1}, "work_function_with_the_species_in_r²SCAN_eV": 5.33}, "lines": [{"line": "O 1s", "atom": "O1", "which_is": "O, bonded to 3 Co of the surface", "atoms_like_it_with_itself": 2, "bond_lengths_ang": {"surface Co": [1.85, 1.85, 1.86]}, "height_over_the_clean_face's_outermost_heavy_atom_ang": 1.2, "binding_energy_eV": {"r²SCAN": 529.2, "RPBE": 529.5, "PBEsol": 529.73}, "shifts": [{"from": "free H2O's O bonded to 2 H", "eV": {"r²SCAN": -5.68, "RPBE": -5.62, "PBEsol": -5.07}, "initial-state_part_in_r²SCAN_eV": 0.72, "final-state_part_in_r²SCAN_eV": -6.4}], "in_r²SCAN": {"bader_charge_without_and_with_the_hole_e": [-0.96, -0.7], "species'_gain_of_bader_electrons_with_the_hole": 0.75, "moment_without_and_with_the_hole_muB": [0.2, 0.1], "correction_for_the_hole's_images_already_included_eV": 0.0}}, {"line": "Co 2p3/2", "atom": "Co2", "which_is": "surface Co bonded to 9 Co, and to O of the species", "atoms_like_it_with_itself": 6, "bond_lengths_ang": {"Co": "2.40 to 2.57", "species O": [1.85]}, "height_over_the_clean_face's_outermost_heavy_atom_ang": 0.1, "doubt": "The atom has a moment, so its measured line is split by the hole's spin, and this is only about the mean of those parts.", "binding_energy_eV": {"r²SCAN": 778.45, "RPBE": 778.33, "PBEsol": 778.37}, "shifts": [{"from": "the substrate's own line", "eV": {"r²SCAN": 0.03, "RPBE": 0.03, "PBEsol": 0.02}, "initial-state_part_in_r²SCAN_eV": 0.01, "final-state_part_in_r²SCAN_eV": 0.02}], "in_r²SCAN": {"bader_charge_without_and_with_the_hole_e": [0.25, 0.1], "moment_without_and_with_the_hole_muB": [1.87, 0.55], "correction_for_the_hole's_images_already_included_eV": 0.0}}], "agreement_of_the_functionals": {"shifts_whose_sign_they_agree_on": 1, "shifts_whose_sign_they_disagree_on": 0, "other_shifts_within_0.1_eV_of_zero_in_one_or_more": 1, "their_mean_span": "0.31 eV, or 11% of the shifts' mean size"}, "clean_face's_top_atoms'_binding_energies_in_r²SCAN_eV": ["Co bonded to 9 Co, 0.0 Å deep: 778.28", "Co bonded to 12 Co, 1.9 Å deep: 778.47"], "structure": {"about": "In Å, with z along the outward normal. The atoms with lines are numbered, and the rest of the species and the slab's nearest atoms follow.", "cell_ang": [[9.853, 0.0, 0.0], [-4.927, 8.533, 0.0], [0.0, 0.0, 18.0]], "atoms": ["O1 0.00 0.00 0.00", "Co2 1.29 -0.71 -1.12", "O 0.01 4.28 0.00", "Co 1.29 3.56 -1.13", "Co -1.28 3.57 -1.13", "Co 0.00 5.76 -1.12", "Co -1.28 -0.70 -1.13", "Co 0.00 1.46 -1.15", "Co 2.44 -2.81 -1.23", "Co 3.71 -0.69 -1.23", "Co 2.45 0.02 -3.13", "Co 1.23 -2.10 -3.13", "Co 0.00 0.02 -3.11", "Co 2.51 1.46 -1.23", "Co 0.00 -2.86 -1.22", "Co 4.93 -4.24 -3.11", "Co -2.43 -2.81 -1.23", "Co -2.50 1.46 -1.23", "Co 3.70 -2.11 -3.13", "Co 1.22 2.16 -3.12", "Co -1.23 -2.10 -3.13"]}, "run_times": ["the ground state of a slab in VASP, in PBEsol and then RPBE and then r²SCAN (66 atoms): 3,095 s on 16 vCPUs (AMD EPYC).", "a core hole of a slab in VASP, in PBEsol and then RPBE and then r²SCAN, 2 runs (66 atoms): 3,459 to 3,539 s each on 16 vCPUs (AMD EPYC, Intel Xeon)."]}